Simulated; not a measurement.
{"formula": "LiBrO4·3H2O", "space_group": "P6_3mc", "property": "electronic permittivity and Born charges", "method": {"name": "HSE06 perturbation theory, with the ions held, on the structure from r²SCAN+rVV10", "program": "dft", "known_error": "In our tests of HSE06 on 19 crystals without moments, the electronic permittivity was typically 2% from the measured one, and at worst 35% too low, but no tested crystal was molecular or hydrogen-bonded."}, "notes": ["The indices and the reflectance, at normal incidence, hold well below the gap and above the vibrations, and the polarisability is by Clausius and Mossotti's relation. A single permittivity is a mean over directions, and the single index and the reflectance follow from the mean electronic permittivity. The principal indices are listed lowest first, and the birefringence is their spread.", "Tensors have x along a and y in the plane of a and b, and a Born tensor is that of the atom at its site's listed position, with a row for each direction of the field. An element's sites are numbered in the structure's order.", "The structure's stability wasn't tested in HSE06.", "The remaining notes are on the crystal's structure and ground state.", "The gap in r²SCAN+rVV10 is typically 20 to 30% too narrow, by our tests."], "structure": {"cell": {"a": 7.719, "c": 5.309}, "sites": [["Li", "2a", 0, 0, 0], ["H", "12d", 0.0652, 0.3301, 0.2463], ["Br", "2b", "1/3", "2/3", 0.7861], ["O", "2b", "1/3", "2/3", 0.0908], ["O", "6c", 0.1209, 0.8791, 0.2498], ["O", "6c", 0.4475, 0.5525, 0.6802]], "relaxed_in": "r²SCAN+rVV10", "starting_structure": "a measured one from the Crystallography Open Database"}, "values": {"electronic_permittivity": 2.39, "refractive_index": 1.55, "principal_refractive_indices": [1.511, 1.563, 1.563], "birefringence": 0.053, "reflectance_below_the_gap": 0.046, "electronic_polarisability_Å3_per_formula_unit": 10.4, "electronic_permittivity_tensor": [[2.44, 0, 0], [0, 2.44, 0], [0, 0, 2.28]], "born_charges_e": [{"site": "Li", "mean": 1.08, "tensor": [[1.07, 0, 0], [0, 1.07, 0], [0, 0, 1.09]]}, {"site": "H", "mean": 0.54, "tensor": [[0.83, -0.18, 0.07], [-0.06, 0.37, 0], [-0.04, -0.04, 0.43]]}, {"site": "Br", "mean": 3.13, "tensor": [[3.15, 0, 0], [0, 3.15, 0], [0, 0, 3.09]]}, {"site": "O1", "mean": -1.08, "tensor": [[-0.87, 0, 0], [0, -0.87, 0], [0, 0, -1.48]]}, {"site": "O2", "mean": -0.98, "tensor": [[-0.91, -0.15, 0], [-0.15, -1.08, 0], [0.04, -0.03, -0.94]]}, {"site": "O3", "mean": -1.15, "tensor": [[-1.5, 0.33, 0.16], [0.33, -1.13, -0.09], [0.16, -0.09, -0.83]]}]}, "ground_state": {"method": "r²SCAN+rVV10", "program": "dft", "energy_above_hull_meV_per_atom": 93, "magnetic_order": "none"}, "notes_on_the_results": {"notes": ["The remaining notes are on the crystal's structure and ground state.", "Its volume ends 7% smaller than in the measured structure from which it began. The calculation leaves out thermal and zero-point expansion."]}, "run_times": {"this_property": ["HSE06 single point (30 atoms, 12 k-points): 10 s on 16 vCPUs (AMD EPYC).", "HSE06 DFPT permittivity and Born charges with their ground state (30 atoms, 12 k-points, further k-points of its own for the field's response): 38 s on 16 vCPUs (AMD EPYC).", "Together these used 13 vCPU-minutes."]}}